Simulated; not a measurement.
{"title": "I* + H* → HI(g), at two bonded surface atoms (Ge–I and Sn–H) on otherwise H-covered Ge(110)", "sort": "recombinative desorption", "process": "epitaxy on Ge from the vapour, or its doping, pretreatment or contamination", "equation": "I* + H* → HI(g)", "surface": "H-covered Ge(110): unreconstructed. Each dangling bond bears H, except at the reacting site. The site is two bonded surface atoms (Ge and Sn), of which the first bears I and the second H. In the equation, * marks a group on the surface.", "series": [{"series": "recombinative desorption, as the reaction changes (crystal: Ge; face: (110); cover of the other sites: H; site: two bonded surface atoms; site's atoms: Ge and Sn)", "what_changes": "the reaction", "here": "I* + H* → HI(g), at two bonded surface atoms (Ge–I and Sn–H)"}, {"series": "recombinative desorption, as the site's atoms change (reaction: I* + H* → HI(g); crystal: Ge; face: (110); cover of the other sites: H; site: two bonded surface atoms)", "what_changes": "the site's atoms", "here": "at two bonded surface atoms (Ge–I and Sn–H)"}, {"series": "recombinative desorption, as the face changes (reaction: I* + H* → HI(g); crystal: Ge; cover of the other sites: H; site's atoms: Ge and Sn)", "what_changes": "the face", "here": "(110), at two bonded surface atoms (Ge–I and Sn–H)"}, {"series": "recombinative desorption, as the site changes (reaction: I* + H* → HI(g); crystal: Ge; face: (110); cover of the other sites: H; site's atoms: Ge and Sn)", "what_changes": "the site", "here": "at two bonded surface atoms (Ge–I and Sn–H)"}], "method": {"slab": "The slab has 5 atomic layers, and was built at the bulk's r²SCAN+rVV10 lattice constants. Its lowest layer is held, as is the underside's ending of H. The top's reconstruction and cover were chosen, and weren't tested against others. For this record DFT relaxed all but the 24 held atoms of the slab's 84 (SnGe₅₉H₂₃I), in a periodic cell of 12.00 by 11.31 Å at 90° (1.36 nm²) that is 25 Å high.", "dft": "Plane-wave PAW DFT in our DFT code, with a cutoff of 510 eV (around which the plane waves fade out), a 2×2 mesh of k-points shifted from Γ by 0.5 and 0.5 of a step, Gaussian smearing of 0.02 eV and a dipole correction. Each gas is one molecule in a box, at the same cutoff. Structures were converged on r²SCAN+rVV10's own forces, to 0.03 eV/Å unless a doubt says otherwise, by our optimiser, in which a learned potential only chooses the next point. Each energy is then a single point with a search for lower electronic states, magnetic ones included. The values in HSE06-D3(BJ), rev-vdW-DF2 and RPBE are such single points on r²SCAN+rVV10's structures, and not those methods' own minima or saddles. RPBE has no dispersion term, so can put a state that dispersion binds, as it does a large adsorbed molecule, far too high.", "search": "Paths were searched with the potential PET-MAD (PET-MAD-S 1.6, learned from r²SCAN without spin), with D3(BJ) added. From 3 choices of reacting atoms it relaxed 189 poses with the bonds half made, tried to climb from 3 of them to saddles, and drove the bonds from 20 other starts, and found 23 paths, repeats included. 2 of the lowest paths were then tried in DFT. The record gives one that runs downhill from the gas if there is one, and otherwise the lowest, preferring those without side reactions. Each saddle has a negative curvature in DFT, and was followed down on both sides. A lower path, or another reaction altogether, may exist.", "clusters": "A value “on a cluster” is the slab's in HSE06-D3(BJ), plus the named method's less HSE06-D3(BJ)'s on H13Ge5ISn, which is cut from each structure around the reacting atoms, with H on its 10 cut bonds. A gas is its own cluster. Those runs are our DFT code's, all-electron and scalar-relativistic, with the functionals in x2c-TZVPPall with added diffuse functions, and with no counterpoise correction. CCSD(T) is on restricted Hartree–Fock orbitals, with a frozen core and frozen natural orbitals, in x2c-TZVPPall, and MP2 adds the step to x2c-QZVPPall with diffuse functions, without extrapolating. Whatever the cluster leaves out, such as most of a molecule's binding by dispersion, stays the hybrid's. As a test of the cut, the change from r²SCAN+rVV10 to HSE06-D3(BJ) in the barrier differs by 0.02 eV between cluster and slab, or 1% of that value.", "zero_point_terms": "They are harmonic, from the vibrations of 10 atoms at and around the reacting bonds, with all the others held. Each is for r²SCAN+rVV10's own states, and needn't suit a method whose value is between others.", "warnings": "The optimiser's points go through the program's interface for dynamics, which can warn of a trajectory's energy whenever the search jumps to an unrelated structure. A real change of electronic state at a given structure shows against its single point, and is then listed as a doubt."}, "known_errors": ["This sort of step missed our check against measurements. Against 6 measured barriers to the desorption of H₂ from Si, Ge and diamond, and of HCl and HBr from Ge, with zero-point terms added and the lowest of our mechanisms for each, r²SCAN+rVV10 was off by 0.33 eV on average (15% of their mean size), and too high in 4. On the same structures the error was 0.34 eV (15%) in HSE06-D3(BJ), 0.43 eV (19%) in rev-vdW-DF2, 0.49 eV (21%) in RPBE. Of 8 differences over 0.3 eV between those cases, r²SCAN+rVV10 had the right sign in 8, and was off by 0.63 eV (39%) on average. Most of the references rest on desorption peaks with an assumed prefactor, and are uncertain by about 15%. The largest misses, on diamond, are each for one mechanism. ", "In 94 random steps of this kind, a second search with two to four times the tries found a path more than 0.1 eV lower, or one with no barrier, in 6, where barriers averaged 1.0 eV. Six slower ones hadn't ended, and neither search can find a mechanism that wasn't among its routes.", "On our structures, mostly of non-metals, VASP's single points repeated 133 of r²SCAN+rVV10's barriers to 0.008 eV on average (1% of their mean size), and 159 reaction energies to 0.012 eV (1%). A finer k-mesh moved such values by under 0.01 eV on average (under 1%), and by 0.17 eV at most.", "Energies are electronic ones, extrapolated to no smearing, with no zero-point, thermal or entropy terms and no spin–orbit coupling. They hold for this slab and coverage, and the slab's size wasn't varied for this case."], "reacting_bonds": {"site_and_mechanism": "the two groups join and leave", "bonds_to_form": ["I83–H84"], "bonds_to_break": ["Sn4–H84"], "pairs_that_the_search_drew_together": ["Sn4–I83"], "bonds_free_to_break_or_stay": ["Ge8–I83"]}, "outcome": "One saddle was found on the path. The path's largest rise is from the surface before the step to the products apart.", "values": [{"quantity": "barrier", "definition": "The energy of the saddle less that of the surface before the step.", "eV": {"r²SCAN+rVV10": 1.6, "CCSD(T) on a cluster": 1.75, "HSE06-D3(BJ)": 1.65, "rev-vdW-DF2": 1.29, "RPBE": 1.29, "ωB97M-V on a cluster": 1.85}, "agreement": "The slab's 3 methods with dispersion span 0.36 eV, or 22% of r²SCAN+rVV10's value.", "zero_point_term_to_add_eV": {"r²SCAN+rVV10": -0.06}}, {"quantity": "reverse barrier", "definition": "The energy of the saddle less that of the path's end.", "eV": {"r²SCAN+rVV10": 0.07, "CCSD(T) on a cluster": 0.18, "HSE06-D3(BJ)": 0.1, "rev-vdW-DF2": 0.11, "RPBE": 0.11, "ωB97M-V on a cluster": 0.22}, "agreement": "The slab's 3 methods with dispersion span 0.04 eV.", "zero_point_term_to_add_eV": {"r²SCAN+rVV10": -0.03}}, {"quantity": "largest rise", "definition": "Each method's own largest rise from one state to a later one, between the reactants and the products, among the states that it calculated. In r²SCAN+rVV10 it's from the surface before the step to the products apart.", "eV": {"r²SCAN+rVV10": 1.93, "CCSD(T) on a cluster": 2.01, "HSE06-D3(BJ)": 2.08, "rev-vdW-DF2": 1.5, "RPBE": 1.29, "ωB97M-V on a cluster": 2.12}, "agreement": "The slab's 3 methods with dispersion span 0.58 eV, or 30% of r²SCAN+rVV10's value.", "zero_point_term_to_add_eV": {"r²SCAN+rVV10": -0.06}}, {"quantity": "reaction energy", "definition": "The energy of the products apart less that of the surface before the step. It's negative where the step releases energy. The surface after is the lowest of 3 relaxed forms.", "eV": {"r²SCAN+rVV10": 1.93, "CCSD(T) on a cluster": 2.01, "HSE06-D3(BJ)": 2.08, "rev-vdW-DF2": 1.5, "RPBE": 1.01, "ωB97M-V on a cluster": 2.12}, "agreement": "The slab's 3 methods with dispersion agree on the sign, and span 0.58 eV, or 30% of r²SCAN+rVV10's value. RPBE, without dispersion, has the same sign as r²SCAN+rVV10.", "zero_point_term_to_add_eV": {"r²SCAN+rVV10": -0.06}}, {"quantity": "reaction energy before anything leaves", "definition": "The energy of the path's end less that of the surface before the step.", "eV": {"r²SCAN+rVV10": 1.53, "CCSD(T) on a cluster": 1.57, "HSE06-D3(BJ)": 1.55, "rev-vdW-DF2": 1.17, "RPBE": 1.18, "ωB97M-V on a cluster": 1.63}, "agreement": "The slab's 3 methods with dispersion agree on the sign, and span 0.38 eV, or 25% of r²SCAN+rVV10's value. RPBE, without dispersion, has the same sign as r²SCAN+rVV10.", "zero_point_term_to_add_eV": {"r²SCAN+rVV10": -0.03}}, {"quantity": "desorption energy of what leaves", "definition": "The energy of the products apart less that of the path's end. It includes the surface's relaxation afterwards, and no barrier to it was searched for.", "eV": {"r²SCAN+rVV10": 0.4, "CCSD(T) on a cluster": 0.45, "HSE06-D3(BJ)": 0.53, "rev-vdW-DF2": 0.32, "RPBE": -0.17, "ωB97M-V on a cluster": 0.5}, "agreement": "The slab's 3 methods with dispersion agree on the sign, and span 0.21 eV, or 53% of r²SCAN+rVV10's value. RPBE, without dispersion, has the opposite sign to r²SCAN+rVV10.", "zero_point_term_to_add_eV": {"r²SCAN+rVV10": -0.04}}], "rate_constants": {"about": "log₁₀ of rates in s⁻¹ over one saddle at one site, by harmonic transition-state theory. Each takes its method's energies, and r²SCAN+rVV10's quantum vibrations of the atoms that the zero-point terms cover, with those under 50 cm⁻¹ raised to that. The spread is that of the methods with dispersion. It isn't the whole error, since tunnelling, other paths, anharmonic motion and the other atoms' entropy are left out. None is given where a barrier is too low for the theory, or from a molecule that the method binds by under 3kT. They haven't been checked against measurements, and aren't rates of growth or etching.", "tables": [{"of": "From the surface before the step over the saddle. The products lie above this saddle, so the whole step can be far slower.", "rates": [{"celsius": 300, "log10_per_second": {"r²SCAN+rVV10": -0.7, "CCSD(T) on a cluster": -2.0, "HSE06-D3(BJ)": -1.1, "rev-vdW-DF2": 2.1, "RPBE": 2.0, "ωB97M-V on a cluster": -2.9}, "spread_in_decades": 5.0}, {"celsius": 400, "log10_per_second": {"r²SCAN+rVV10": 1.3, "CCSD(T) on a cluster": 0.3, "HSE06-D3(BJ)": 1.0, "rev-vdW-DF2": 3.7, "RPBE": 3.7, "ωB97M-V on a cluster": -0.5}, "spread_in_decades": 4.2}, {"celsius": 500, "log10_per_second": {"r²SCAN+rVV10": 2.9, "CCSD(T) on a cluster": 1.9, "HSE06-D3(BJ)": 2.5, "rev-vdW-DF2": 4.9, "RPBE": 4.9, "ωB97M-V on a cluster": 1.3}, "spread_in_decades": 3.6}]}, {"of": "Backwards from the path's end over the saddle. The molecule can desorb instead, so this doesn't rank gases by how readily they react.", "rates": [{"celsius": 300, "log10_per_second": {"r²SCAN+rVV10": 11.5, "CCSD(T) on a cluster": 10.6, "HSE06-D3(BJ)": 11.2, "rev-vdW-DF2": 11.1, "RPBE": null, "ωB97M-V on a cluster": 10.2}, "spread_in_decades": 1.3}, {"celsius": 400, "log10_per_second": {"r²SCAN+rVV10": 11.5, "CCSD(T) on a cluster": 10.7, "HSE06-D3(BJ)": 11.3, "rev-vdW-DF2": 11.2, "RPBE": null, "ωB97M-V on a cluster": 10.4}, "spread_in_decades": 1.1}, {"celsius": 500, "log10_per_second": {"r²SCAN+rVV10": 11.6, "CCSD(T) on a cluster": 10.9, "HSE06-D3(BJ)": 11.4, "rev-vdW-DF2": 11.3, "RPBE": null, "ωB97M-V on a cluster": 10.6}, "spread_in_decades": 1.0}]}]}, "states": {"about": "All of these are r²SCAN+rVV10's, unless a key names another method. An atom's number is its place in the cell, and a bonded neighbour is any atom within about 1.3 times the sum of the covalent radii, which at a saddle can be a mere contact. Energies count from the surface before the step, with any arriving gas far away. An imaginary wavenumber is from DFT's curvature along a direction that the optimiser's model gave, so its size is a lower limit. Stiff vibrations are the harmonic ones above 1300 cm⁻¹, of the atoms around the reacting bonds alone. Bader's charges are left out where their basins were doubtful, and on a slab with covalent bonds between like atoms, where their signs can mislead. Löwdin's are on another scale, and are too positive by the electrons that their orbitals miss, as their mean shows. A slab's gap and edges are those of the whole thin slab at its k-points, surface states and underside included, so they aren't the material's own. Those points omit Γ, so they can overstate even the slab's gap, and serve only to compare states. Where a molecule has no bound empty level, its LUMO is a state of its box. The dipole is the whole cell's, and is positive where its positive end is on top.", "in_order": [{"state": "the surface before the step", "is": "a minimum", "energy_eV": 0.0, "lengths_Å": {"I83–H84": 4.36, "Sn4–H84": 1.72, "Sn4–I83": 4.08, "Ge8–I83": 2.58}, "stiff_vibrations_per_cm": [1859, 2051, 2053], "bonded_neighbours_Å": {"Sn4": "H84 1.72, Ge8 2.59, Ge7 2.59, Ge16 2.61", "Ge8": "Ge5 2.41, Ge20 2.45, I83 2.58, Sn4 2.59", "I83": "Ge8 2.58", "H84": "Sn4 1.72"}, "loewdin_charges_e": {"Sn4": 0.35, "Ge8": 0.07, "I83": -0.14, "H84": -0.07, "mean of all atoms": 0.03}, "gap_eV": {"r²SCAN+rVV10": 2.02, "HSE06-D3(BJ)": 2.39}, "band_edges_from_the_vacuum_eV": {"r²SCAN+rVV10": {"highest_filled": -5.18, "lowest_empty": -3.16}, "HSE06-D3(BJ)": {"highest_filled": -5.35, "lowest_empty": -2.96}}, "dipole_e_Å": -0.17}, {"state": "the path's start", "is": "a minimum", "energy_eV": 0.0, "lengths_Å": {"I83–H84": 4.35, "Sn4–H84": 1.72, "Sn4–I83": 4.08, "Ge8–I83": 2.58}}, {"state": "the saddle", "is": "a saddle", "energy_eV": 1.6, "lengths_Å": {"I83–H84": 1.71, "Sn4–H84": 2.45, "Sn4–I83": 3.83, "Ge8–I83": 2.96}, "angles_deg": {"Sn4–H84–I83": 133, "Ge8–I83–H84": 69}, "imaginary_wavenumber_per_cm": 73, "stiff_vibrations_per_cm": [1429, 2010, 2036], "bonded_neighbours_Å": {"Sn4": "Ge8 2.64, Ge7 2.66, Ge16 2.71", "Ge8": "Ge5 2.42, Ge20 2.42, Sn4 2.64, I83 2.96", "I83": "H84 1.71, Ge8 2.96", "H84": "I83 1.71"}, "loewdin_charges_e": {"Sn4": 0.04, "Ge8": 0.09, "I83": 0.14, "H84": 0.07, "mean of all atoms": 0.03}, "gap_eV": {"r²SCAN+rVV10": 1.26, "HSE06-D3(BJ)": 1.64}, "dipole_e_Å": 0.11}, {"state": "the path's end", "is": "a minimum", "energy_eV": 1.53, "lengths_Å": {"I83–H84": 1.63, "Sn4–H84": 3.48, "Sn4–I83": 4.35, "Ge8–I83": 3.1}, "stiff_vibrations_per_cm": [2001, 2030, 2214], "bonded_neighbours_Å": {"Sn4": "Ge8 2.65, Ge7 2.67, Ge16 2.74", "Ge8": "Ge5 2.43, Ge20 2.44, Sn4 2.65, I83 3.10", "I83": "H84 1.63, Ge8 3.10", "H84": "I83 1.63"}, "loewdin_charges_e": {"Sn4": 0.05, "Ge8": 0.08, "I83": 0.19, "H84": 0.1, "mean of all atoms": 0.03}, "gap_eV": {"r²SCAN+rVV10": 1.28, "HSE06-D3(BJ)": 1.64}, "dipole_e_Å": 0.22}, {"state": "the surface after the step", "is": "a minimum", "stiff_vibrations_per_cm": [2011, 2038], "bonded_neighbours_Å": {"Sn4": "Ge8 2.62, Ge7 2.68, Ge16 2.79", "Ge8": "Ge5 2.42, Ge20 2.43, Sn4 2.62"}, "loewdin_charges_e": {"Sn4": 0.12, "Ge8": 0.1, "mean of all atoms": 0.03}, "gap_eV": {"r²SCAN+rVV10": 1.0, "HSE06-D3(BJ)": 1.34}, "band_edges_from_the_vacuum_eV": {"r²SCAN+rVV10": {"highest_filled": -4.98, "lowest_empty": -3.98}, "HSE06-D3(BJ)": {"highest_filled": -5.12, "lowest_empty": -3.78}}, "dipole_e_Å": -0.03}, {"state": "the leaving gas", "is": "a molecule of HI", "lengths_Å": {"I83–H84": 1.61}, "stiff_vibrations_per_cm": [2322], "bonded_neighbours_Å": {"I83": "H84 1.61", "H84": "I83 1.61"}, "loewdin_charges_e": {"I83": -0.04, "H84": 0.11, "mean of all atoms": 0.04}, "homo_lumo_gap_eV": {"r²SCAN+rVV10": 5.62, "HSE06-D3(BJ)": 6.2}}]}, "structures": {"about": "Positions in Å of the reacting groups and the atoms that hold them, with the vacuum along +z. The slab is periodic in its plane, so two bonded atoms may be printed a cell apart. The minima and saddles are r²SCAN+rVV10's.", "the path's start": "Sn4 1.95 4.18 15.38; Ge5 6.05 4.23 15.18; Ge7 -0.11 5.73 15.25; Ge8 4.09 5.63 15.21; Ge16 1.99 2.76 13.19; Ge20 4.01 7.11 13.25; I83 4.18 6.91 17.44; H84 1.99 3.20 16.79", "the saddle": "Sn4 1.96 3.96 15.79; Ge5 6.03 4.26 15.14; Ge7 0.00 5.67 15.26; Ge8 3.95 5.47 14.93; Ge16 1.99 2.84 13.32; Ge20 4.01 7.15 13.18; I83 4.01 6.60 17.66; H84 3.08 5.17 17.61", "the path's end": "Sn4 1.90 3.89 15.88; Ge5 6.00 4.24 15.13; Ge7 0.00 5.65 15.26; Ge8 3.87 5.40 14.97; Ge16 2.03 2.89 13.33; Ge20 3.99 7.10 13.22; I83 4.39 7.03 17.55; H84 3.49 5.88 18.25"}, "run_times": ["relaxations with the learned potential PET-MAD and D3(BJ) (84 atoms): 25 s on 8 vCPUs (AMD EPYC).", "search for the step's paths with the learned potential PET-MAD and D3(BJ) (84 atoms): 1,617 s on 16 vCPUs (AMD EPYC).", "r²SCAN+rVV10 relaxation in our DFT code, with the learned potential PET-MAD choosing the steps, 4 runs (82 to 84 atoms): 60 to 203 s each on 16 vCPUs (AMD EPYC, Intel Xeon).", "r²SCAN+rVV10 single point in our DFT code, with a search for lower electronic states, 8 runs (82 to 84 atoms): 98 to 793 s each on 16 vCPUs (AMD EPYC, AMD EPYC 9755, Intel Xeon).", "r²SCAN+rVV10 search for saddles and their ends in our DFT code, with the learned potential PET-MAD choosing the steps (84 atoms): 1,993 s on 16 vCPUs (Intel Xeon).", "r²SCAN+rVV10 relaxation of a molecule in our DFT code, with the learned potential PET-MAD choosing the steps (2 atoms): 14 s on 8 vCPUs (AMD EPYC).", "r²SCAN+rVV10 single point of a molecule in our DFT code, with a search for lower electronic states (2 atoms): 23 s on 8 vCPUs (AMD EPYC 9755).", "rev-vdW-DF2 single point of a molecule in our DFT code, with a search for lower electronic states (2 atoms): 13 s on 8 vCPUs (AMD EPYC 9755).", "RPBE single point of a molecule in our DFT code, with a search for lower electronic states (2 atoms): 8 s on 8 vCPUs (AMD EPYC 9755).", "HSE06-D3(BJ) single point of a molecule in our DFT code, with a search for lower electronic states (2 atoms): 16 s on 8 vCPUs (AMD EPYC 9755).", "rev-vdW-DF2 single point in our DFT code, with a search for lower electronic states (84 atoms): 67 s on 16 vCPUs (AMD EPYC).", "RPBE single point in our DFT code, with a search for lower electronic states (84 atoms): 70 s on 16 vCPUs (AMD EPYC).", "HSE06-D3(BJ) single point in our DFT code, with a search for lower electronic states (84 atoms): 22 s on one H100.", "rev-vdW-DF2 single points on 3 structures in our DFT code, with a search for lower electronic states (84 atoms): 618 s on 16 vCPUs (Intel Xeon).", "RPBE single points on 3 structures in our DFT code, with a search for lower electronic states (84 atoms): 232 s on 16 vCPUs (AMD EPYC).", "HSE06-D3(BJ) single points on 3 structures in our DFT code, with a search for lower electronic states (84 atoms): 63 s on one H100.", "r²SCAN+rVV10 force constants by finite differences in our DFT code, 4 runs (82 to 84 atoms): 942 to 1,240 s each on 16 vCPUs (AMD EPYC, AMD EPYC 9755, Intel Xeon).", "r²SCAN+rVV10 force constants by finite differences in our DFT code (2 atoms): 34 s on 8 vCPUs (AMD EPYC).", "single points of a molecule or a capped cluster in HSE06-D3(BJ), ωB97M-V, r²SCAN+rVV10, in a triple-zeta basis, in our DFT code, 5 runs (2 to 20 atoms): 3 to 46 s each on 8 vCPUs (AMD EPYC, AMD EPYC 9755, Intel Xeon).", "CCSD(T) of a molecule or a capped cluster in a triple-zeta basis, with MP2 in a quadruple-zeta one, in our DFT code, 4 runs (18 to 20 atoms): 82 to 128 s each on 32 vCPUs (AMD EPYC, Intel Xeon).", "CCSD(T) of a molecule or a capped cluster in a triple-zeta basis, with MP2 in a quadruple-zeta one, in our DFT code (2 atoms): 7 s on 8 vCPUs (AMD EPYC)."]}